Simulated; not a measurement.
{"what": "Modifying a surface, as before an etch: O replaced by 2 F, on bare monoclinic WO₃(001)", "coverage": "4 exchanges in the cell, which is 3.7 per nm², or 2 for each (1×1) cell of the unreconstructed face", "series": "The coverage changes, through 1, 2, 3, 4 and 6 in the cell.", "method": "Plane-wave PAW DFT in our DFT code, with a smooth cutoff centred on 570 eV, a Γ-centred 2×2 mesh, a dipole correction, and Gaussian smearing of 0.02 eV, extrapolated to zero. Slabs and gases were relaxed in r²SCAN+rVV10. RPBE, rev-vdW-DF2 and HSE06 are single points on the r²SCAN+rVV10 structures and lattice, and of those only rev-vdW-DF2 has dispersion. The cell keeps the untreated lattice, so a modified layer can be strained. Energies have no zero-point, thermal or spin–orbit terms, and none is a barrier. Each slab's energy had a search for lower electronic states, spin-polarised ones included (a lighter one in HSE06). Each gas is the lowest of a few shapes, in each functional's own lowest spin, which needn't be the measured ground state.", "starting_surface": "W₃₂O₉₆, over 108.5 Å². The slab was cut from the bulk crystal, with 4 layers of octahedra, of which the lowest 2 are held. Half of the outer W keep their upright O. Its back is bare and relaxed. The crystal's relaxed lattice is up to 2.5% from the measured one (Acta Cryst. B 25, 1420), and the slab's W planes lie 3 to 4% further apart than in that relaxed crystal.", "search": "Basin hopping with short anneals, on the learned potentials PET-MAD-XS and PET-MAD-S (1.6), which have no spin, tried 10,681 structures, with the added atoms on the surface, in its bonds and beneath it. The lowest structures with other added elements were also tried here, first on a learned potential. The surface's own atoms could move, but none was added or lost beyond the exchange, which fixes only the net composition. A structure didn't count if a molecule had come off, if two like added atoms had bonded, if one lay among the held atoms, or if it stood over 6 Å above the starting top. DFT calculated 16 of them and relaxed 16, with PET-MAD-S choosing the optimiser's steps. The lowest in this cell needn't be the real surface's form, nor one that it can reach.", "known_errors": "This surface's values haven't been checked against measurements. On elemental metals, r²SCAN+rVV10 overbound 14 measured adatoms by a mean 12% of their bonds (0.41 eV), and RPBE erred by 5%. Against nine measured enthalpies of reactions among main-group gases, the bare electronic energies were off by a mean 2% (0.16 eV) in r²SCAN+rVV10, 8% in RPBE, 5% in rev-vdW-DF2 and 2% in HSE06. Against four of tungsten's fluorides, which also lack spin–orbit coupling, r²SCAN+rVV10 overbound by a mean 7% (0.9 eV). Removal energies haven't been checked against measurements, and aren't etch rates. They can jump by several eV between coverages, with how well the hole heals. Of about 1,600 whose remaining atoms another calculation also reached, a fifth were over 10% lower with the rest in its lowest known form. RPBE's removal energies can be far below the others'. In one test each on Si, TiN and HfO₂, relaxing the slabs in RPBE at its own volume raised them by 1, 5 and 19% (up to 0.65 eV), which closed under a fifth of that difference. A second search, twice as hard and from another seed, ended over 0.05 eV a cell above or below the first in 3 of 78 plain overlayers, and in 33 of 76 rebuilt layers. Those 33 differed by a median 3% of the mean reaction energy (0.04 eV), and four by over 10%. On the same structures and one k-point, VASP differed from our DFT code by a mean 0.7% in both 173 reaction energies (0.01 eV) and 100 removal energies (0.03 eV). Lower structures can still have been missed. A rebuilt layer's shift of levels depends on the structure that its search ended in, which all the methods share. In 76 such layers a second search moved it by a mean 22% (0.24 eV) in r²SCAN+rVV10, and by up to 2 eV, with a change of sign. It moved 78 plain overlayers' shifts by a mean 4%, and seven of those by 0.05 to 0.5 eV.", "lowest_structure_in_r²SCAN+rVV10": "Back bonds broken in the cell, besides those of the atoms that were exchanged: 1. Added atoms that lie beneath a neighbour: 1. A structure with no broken back bond, and no added atom beneath a neighbour, is within 0.01 eV for each added atom, which is too near to rank.", "reaction_energies_eV (negative is downhill)": [{"reaction": "O(surface) + 2 HF(g) → 2 F(surface) + H₂O(g)", "mean_from_the_starting_surface": {"r²SCAN+rVV10": -1.02, "RPBE": -0.16, "rev-vdW-DF2": -0.75, "HSE06": -0.55}, "methods_on_its_sign": "they agree", "mean_from_3_to_4_in_the_cell": {"r²SCAN+rVV10": -1.2, "RPBE": -0.15, "rev-vdW-DF2": -0.91, "HSE06": -0.64}}, {"reaction": "O(surface) + F₂(g) → 2 F(surface) + 1/2 O₂(g)", "mean_from_the_starting_surface": {"r²SCAN+rVV10": -4.16, "RPBE": -3.2, "rev-vdW-DF2": -3.75, "HSE06": -3.74}, "methods_on_its_sign": "they agree"}], "taking_off_an_atom": {"about": "The energy to take one atom of the surface into the gas, alone or with ligands from within 5 Å. PET-MAD-S ranked up to 12 unlike atoms that have enough within that reach, mostly with only their own and the nearest others, and DFT relaxed what the easiest of those left behind. That had no further search, so each value is an upper bound on its reaction's energy in this cell. A lone atom was taken from a modified site. Bonds and moves are net changes, since a like atom can drop into the hole. Only these products were tried.", "from_this_surface": [{"leaves_as": "WO₂F₂(g)", "its_unpaired_electrons_in_r²SCAN+rVV10": 0, "energy_eV": {"r²SCAN+rVV10": 4.35, "RPBE": 0.96, "rev-vdW-DF2": 3.51, "HSE06": 2.87}, "methods_on_the_sign": "they agree", "bonds_cut": {"W–O": 5, "W–F": 1}, "its_ligands": "It had 3 of its 4 ligands, and took 1 from other atoms.", "atoms_tried": 8, "largest_move_of_the_rest_Å": 1.8}]}, "the_modified_layer": {"about": "All in r²SCAN+rVV10, as means over each group. For the surface's own atoms, two numbers are the values before and after the modification. Bonds are judged by distance. A back bond joins two of the starting surface's atoms, other than H and terminal groups, and counts as broken once it's 25% longer or another atom has gone into it. ICOHP (more negative for a stronger covalent bond, and not a bond energy) and the bond order ICOBI come from our DFT code's own, still provisional projection, and compare only between bonds of the same elements. Bader's charges are left out where their basins are in doubt. Löwdin's depend on the projection, and show only trends.", "added_atoms": [{"atoms": "7 F, bonded to 1 W", "height_over_those_Å": 1.78, "Bader_charge_e": -0.6, "Löwdin_charge_e": -0.38, "F–W": {"length_Å": 1.855, "range_Å": [1.83, 1.89], "ICOHP_eV": -6.71, "ICOBI": 0.78}}, {"atoms": "1 F, bonded to 2 W, with at least one of those over 0.6 Å above it", "height_over_those_Å": -0.04, "Bader_charge_e": -0.76, "Löwdin_charge_e": -0.56, "F–W": {"length_Å": 2.181, "range_Å": [2.09, 2.27], "ICOHP_eV": -2.75, "ICOBI": 0.27}}], "lowest_and_highest_added_atom_over_the_starting_top_Å": [-4.21, -0.37], "mean_distance_to_the_nearest_like_added_atom_Å": {"F": 3.32}, "the_surface's_atoms": [{"atoms": "9 W, bonded to 1 F of the added atoms", "rise_Å": -0.19, "Bader_charge_e": [3.13, 3.21], "change_of_Löwdin_charge_e": 0.05, "back_bonds_an_atom": {"before": 5.1, "kept": 5.0, "broken": 0.1}, "kept_back_bonds": {"to": "O", "length_Å": [1.923, 1.908], "ICOHP_eV": [-6.72, -6.98], "ICOBI": [0.853, 0.893]}}], "broken_back_bonds_in_the_cell": 1}, "levels_eV": {"about": "The edges are the highest filled and lowest empty levels on the mesh, from the vacuum over the top face. The whole slab's are often states of its untreated back, so the upper half's take only levels with a third or more of their weight above about the starting slab's middle, and can jump by 1 eV or more as a level crosses that share. They are a thin slab's, which may be surface states, and aren't the bulk's ionisation energy or electron affinity.", "edges": {"r²SCAN+rVV10": {"before": {"whole_slab": [-8.25, -6.91], "upper_half": [-8.25, -6.83]}, "after": {"whole_slab": [-9.4, -8.06], "upper_half": [-9.51, -7.15]}}, "HSE06": {"before": {"whole_slab": [-9.0, -6.79], "upper_half": [-9.0, -6.71]}, "after": {"whole_slab": [-10.27, -8.05], "upper_half": [-10.35, -7.1]}}}, "rise_of_the_vacuum_level_over_the_held_atoms'_potential": {"r²SCAN+rVV10": 1.12, "RPBE": 1.07, "rev-vdW-DF2": 1.05, "HSE06": 1.23}}, "other_structures": {"others_that_r²SCAN+rVV10_relaxed_to_within_0.01_to_0.2_eV_a_cell": 12, "some_with_other_sites_or_bonds (which needn't be the next lowest)": [{"r²SCAN+rVV10_energy_above_this_one_eV_a_cell": 0.02, "added_atoms": "8 F bonded to 1 W. Broken bonds of the surface's own: 0."}]}, "structure": {"about": "Relaxed in r²SCAN+rVV10, in Cartesian Å, and without its 68 deepest atoms.", "cell": [[10.416, 0.0, 0.0], [-0.042, 10.416, 0.0], [0.0, 0.0, 35.0]], "added": ["F 1.29 3.41 17.47", "F 1.72 8.25 17.45", "F 6.45 8.65 17.43", "F 6.94 2.99 17.41", "F 4.68 0.87 17.23", "F 9.62 1.30 17.22", "F 4.43 6.49 17.21", "F 9.05 6.14 13.63"], "others": ["O 10.08 6.03 17.44", "O 8.01 5.03 15.93", "O 8.45 7.60 15.87", "O 2.76 10.23 15.87", "O 0.08 9.77 15.85", "O 5.33 4.55 15.83", "O 3.26 2.44 15.81", "O 2.66 5.05 15.81", "O 7.84 10.26 15.80", "W 9.78 6.04 15.78", "W 1.60 8.89 15.74", "W 6.86 3.69 15.72", "W 1.71 3.27 15.69", "W 6.92 8.48 15.67", "W 4.03 6.13 15.40", "W 9.26 0.93 15.40", "W 4.51 0.84 15.35", "O 0.69 1.88 15.28", "O 5.88 7.10 15.27", "O 0.17 4.49 15.26", "O 3.16 7.69 15.22", "O 0.62 7.24 15.21", "O 5.37 9.71 15.21", "O 8.40 2.49 15.20", "O 5.87 2.02 15.17", "O 1.62 9.19 13.76", "O 6.87 4.00 13.75", "O 2.08 3.56 13.73", "O 7.30 8.76 13.73", "O 3.89 0.93 13.65", "O 4.24 5.75 13.64", "O 9.47 0.54 13.64", "O 5.32 7.67 12.15", "O 0.13 2.47 12.14", "O 7.93 2.05 12.09", "O 2.71 7.26 12.09", "O 0.52 5.14 12.09", "O 5.72 10.34 12.08", "O 0.04 7.72 12.07", "O 5.28 2.52 12.06", "W 1.59 8.67 12.06", "W 1.51 3.63 12.06", "W 6.83 3.46 12.06", "W 6.70 8.83 12.05", "W 4.09 0.98 11.57", "W 4.26 6.06 11.56", "W 9.49 0.85 11.56", "W 9.29 6.18 11.56", "O 8.36 4.62 11.54", "O 3.12 9.82 11.53", "O 7.87 7.29 11.52", "O 2.67 2.09 11.50", "O 0.56 10.29 11.50", "O 5.79 5.09 11.50", "O 3.09 4.67 11.45", "O 8.28 9.88 11.45"]}, "run_times": ["r²SCAN+rVV10 relaxation of the starting surface in our DFT code, with other functionals' single points (128 atoms): 674 s on 16 vCPUs (AMD EPYC).", "r²SCAN+rVV10 relaxations of a gas in our DFT code, with other functionals' single points, 5 runs (2 to 5 atoms): 143 to 1,851 s each on 8 vCPUs (AMD EPYC, Intel Xeon).", "relaxations with the treatment undone, on the learned potential PET-MAD-S (1.6): 122 s on 16 vCPUs (Intel Xeon 6975P-C).", "HSE06 single points in our DFT code, from r²SCAN+rVV10's states, 2 runs (128 to 132 atoms): 51 to 92 s each on one H100.", "basin hopping on the learned potentials PET-MAD-XS and PET-MAD-S (1.6), 2 runs (132 atoms): 2,157 to 2,194 s each on 16 vCPUs (AMD EPYC).", "r²SCAN+rVV10 relaxations of a coverage's candidates in our DFT code, with other functionals' single points (132 atoms): 6,537 s on 16 vCPUs (Intel Xeon 6975P-C).", "relaxations with a learned potential, and not DFT, 2 runs (132 atoms): 2 s each on one shared H100.", "r²SCAN+rVV10 relaxations of the surfaces that products leave behind, in our DFT code, with other functionals' single points (127 atoms): 1,849 s on 16 vCPUs (AMD EPYC)."]}